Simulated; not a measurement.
{"property": "capture of carriers at a defect's level", "host": "monoclinic HfO₂", "formula": "HfO2", "space_group": "P2_1/c", "defect": "N on a site of O next to Sr on a site of Hf", "symbol": "N_O–Sr_Hf", "level": "(+1/0)", "lies_on": "site 2 of O's 2 kinds (3 Hf at a mean 2.08 Å in the crystal)", "method": "Every value is calculated by DFT, and not measured, in our plane-wave PAW DFT code. Each is under its method's name: the screened hybrid HSE06; DD-r²SCAN, which is r²SCAN with a share of 1/ε∞ = 0.22 of unscreened exact exchange; the middle-range hybrid HISS; or plain r²SCAN, whose gap is too narrow. The cell has 144 sites, on r²SCAN's lattice, with one mean-value k-point and smooth cutoffs centred on 510 eV (HSE06 and HISS) and 540 eV (DD-r²SCAN and r²SCAN). Each charge's start came from a search of many sites, shapes and spins in r²SCAN and HSE06, on an earlier build. HSE06 relaxed those starts. To find two states that a downhill path joins, one charge's structure is then given the other charge and relaxed. Each method relaxed both states at those spins, and followed each along the line through the minima, with closed shells kept unpolarised. Lower electronic states were searched for at both minima's structures, and not at the other points. The points take a looser SCF tolerance than the default, which moved a test's energy by under 0.2 meV. Where the carrier leaves its orbital on the defect, the difference of the two curves is extended as a straight line. Levels have Kumagai and Oba's correction (Phys. Rev. B 89, 195205), and count from that method's own band edges. The ions beyond the cell are added, as a second vibration that a point charge displaces, to the relaxation energies, Huang–Rhys factors, light, barriers and cross-sections. Cross-sections follow Alkauskas, Yan and Van de Walle (Phys. Rev. B 90, 075202), on each method's anharmonic curves. All take HSE06's electron–phonon coupling with the bands within 26 meV of the edge, uncorrected for the cell's charge, and a point charge's Sommerfeld factor at HSE06's harmonic mean mass. That analysis is by our own code. There is no spin–orbit coupling, dispersion term, vibrational entropy or narrowing of the gap by vibrations.", "lab_check": {"result": "This kind missed most of the marks that were set before it was compared with measurements. Only its levels passed. The figures are HSE06's, mostly for Si, Ge and GaN, and no gate oxide or silicon nitride was checked.", "levels": "Passed in HSE06 and DD-r²SCAN, and missed in the other two. 55 of 57 were found, and missed by 0.13 eV on average (10% of the gap), and by up to 0.67. DD-r²SCAN's missed by 0.13, HISS's by 0.18 and r²SCAN's by 0.28. Differences within a host missed by 0.14 eV, which is 90% of their mean size, though those over 0.2 eV had the right sign in 93% of pairs. The only three in oxides (Ga₂O₃ and ZnO) were all about 0.4 eV too shallow (34 to 71% of their depth). HSE06's gaps of GaN and AlN are 8% too narrow, and the other hybrids' 5 to 16% too wide. Oxides' gaps may be further off.", "relaxation_energies": "Missed. 20 were too large by 0.17 eV on average (53% of the measured mean), as an offset and not a factor, and the other hybrids' were larger still. In GaN about 0.07 eV of that comes from how the measured ones are defined. Changes within a host were good to 28%, and those over 0.1 eV had the right sign in 96% of pairs. Ten phonon energies were 37% too low, largely as they leave out the ions beyond the cell.", "light": "Missed. All 16 energies were too low, by 0.45 eV on average (17%; DD-r²SCAN's missed by 12% and HISS's by 11%) and by up to 1.3 in ZnO, though changes over 0.2 eV within a host all had the right sign. Ten widths in GaN were within 11% on average, but their order was unreliable.", "cross_sections": "Missed badly. 30 of 44 got a value. The 16 that release under three times their relaxation energy were off by a median factor of 10, and by up to 10⁵. The other 14 were off by a median factor of about 6,000, and by up to 10¹⁰ or more, nearly all too low, as were all 7 at attractive centres.", "barriers": "Missed. The cross-sections' own had a value for only 11, which missed by 0.02 eV on average, or as much as their size. Of the 16 classical barriers on the curves, 8 were under 0.1 eV, and the rest were 0.12 to 2.3 eV. So a high barrier or a small cross-section here doesn't show that the real capture is slow."}, "known_error": "A random sample, of 69 levels of 25 defects, was repeated in HSE06 in a cell about twice as large, at one k-point. In gaps over 2 eV the levels moved by 0.3% of the gap on average, the relaxation energies by 1.5% of their mean and the barriers by 5% of theirs. In narrower gaps those were 1.3%, 7% and 27%, the last mostly in a few cases. Cross-sections typically moved under twofold, but at worst by over 10⁵ (in Ge). By the later, fuller set of those repeats, about one in nine distances between the minima, and one in seven Huang–Rhys factors, moved by 10% or more. Searching 26 crossings in all coordinates changed their barriers by about 20% of their mean, and lowered 5 by over 0.1 eV. In a small cell, VASP's HSE06 repeated 172 sums of the two relaxation energies to 0.3% of their mean in the wider gaps, and to 0.5% in the narrower. In one more it ended in another electronic state, and was 55% higher. A barrier that rests on an extended curve is rough. Searching 61 defects again, with three times the random moves, found a lower state at 7 of their 183 stable charges (4%).", "definitions": "Q is the mass-weighted distance along the straight line from the higher charge's minimum (x = 0) to the lower's (x = 1). A charge's relaxation energy is its energy at the other's structure above its own minimum. Its phonon energy is from the cell's curvature along Q about that minimum, and its Huang–Rhys factor counts the phonons in its relaxation. A barrier on the curves is the least classical energy at which the two states meet, with the carrier at its band's edge. Tunnelling or a crossing off the line can make a real activation energy far lower, and a repulsive centre's field adds to it. Marcus's is (released − λ)²/4λ, for the mean relaxation energy λ, where the two are within twofold. A capture is inverted if it releases more than the final charge's relaxation energy. Light's energies are vertical ones, between the level and that band's edge. They're given where they lie in the gap and both charges keep the carrier on the defect, and don't show that it glows. A width is at half height, for a Gaussian. It takes one vibration along the line for all those in the cell, and so is narrower than they would give wherever soft and stiff ones both take part. A cross-section is for direct capture by many phonons alone, into one final structure, and is the coefficient over √(3kT/m), with the density-of-states mass. It leaves out capture through excited or hydrogen-like states, other vibrations, Auger capture and light, so a real one can be far larger. The carrier is taken to be in its band, though many oxides trap holes by themselves. A host's atom between the sites, with an empty site beside it, has sometimes just swung aside by about 1 Å, with its bonds whole. A small v is a vacancy.", "notes_with_values_in_HSE06_unless_they_name_another_method": ["In this host HSE06 traps a hole with no defect, about 0.11 eV from its band's edge. So a defect binds one only by as much as its level is deeper than that.", "Some of these results are doubtful; see the notes after them."], "band_gap_eV": {"HSE06": 5.72, "DD-r²SCAN": 6.58, "HISS": 6.58, "r²SCAN": 4.59}, "level_above_valence_band_eV": {"HSE06": 2.02, "DD-r²SCAN": 2.24, "HISS": 2.49, "r²SCAN": 1.09}, "distance_between_the_minima_u½Å": {"HSE06": 5.65, "DD-r²SCAN": 5.64, "HISS": 5.71, "r²SCAN": 5.55}, "longest_move_of_an_atom_Å": {"HSE06": 0.75, "DD-r²SCAN": 0.76, "HISS": 0.79, "r²SCAN": 0.7}, "part_of_each_relaxation_energy_from_ions_beyond_the_cell_eV": 0.28, "states": [{"charge": 1, "net_spin_μB": 0, "structure_in_HSE06": "One N lies between the sites, with 2 O at 1.45 Å, 2 Hf at 2.21 to 2.48 Å and 1 Sr at 3.15 Å. One Sr lies on a 7-fold site of Hf, with 7 O at 2.27 to 3.00 Å and 1 N at 3.15 Å. A 3-fold site of O is empty, 2.12 Å from the N and 1.82 Å from the Sr. Those two atoms are 3.15 Å apart.", "relaxation_energy_eV": {"HSE06": 2.28, "DD-r²SCAN": 2.33, "HISS": 2.58, "r²SCAN": 1.69}, "phonon_energy_meV": {"HSE06": 70, "DD-r²SCAN": 70, "HISS": 78, "r²SCAN": 61}, "Huang_Rhys_factor": {"HSE06": 32.0, "DD-r²SCAN": 33.0, "HISS": 33.0, "r²SCAN": 26.0}}, {"charge": 0, "net_spin_μB": 1, "structure_in_HSE06": "One N lies between the sites, with 1 O at 1.37 Å, 3 Hf at 2.37 to 2.51 Å and 1 Sr at 2.61 Å. One Sr lies on a 7-fold site of Hf, with 7 O at 2.27 to 3.09 Å and 1 N at 2.61 Å. A 3-fold site of O is empty, 1.52 Å from the N and 1.87 Å from the Sr. Those two atoms are 2.61 Å apart.", "relaxation_energy_eV": {"HSE06": 3.44, "DD-r²SCAN": 3.7, "HISS": 3.76, "r²SCAN": 3.39}, "phonon_energy_meV": {"HSE06": 31, "DD-r²SCAN": 32, "HISS": 33, "r²SCAN": 30}, "Huang_Rhys_factor": {"HSE06": 100.0, "DD-r²SCAN": 110.0, "HISS": 110.0, "r²SCAN": 110.0}}], "electron_capture": {"reaction": "N_O–Sr_Hf(+1) + e⁻ → N_O–Sr_Hf(0)", "centre": "attractive", "energy_released_eV": {"HSE06": 3.7, "DD-r²SCAN": 4.34, "HISS": 4.09, "r²SCAN": 3.49}, "barrier_rests_on_an_extended_curve_in": "HISS and r²SCAN", "barrier_on_the_curves_eV": {"HSE06": 0.05, "DD-r²SCAN": "not found, as the level stops moving", "HISS": 0.01, "r²SCAN": 0.01}, "Marcus's_barrier_eV": {"HSE06": 0.06, "DD-r²SCAN": 0.14, "HISS": 0.07}, "emitted_light_eV": {"HSE06": 0.26, "DD-r²SCAN": 0.64, "HISS": 0.33, "r²SCAN": 0.1}, "its_width_at_0_K_eV": {"DD-r²SCAN": 0.41}, "doubts_on_the_cross_section": "A value over 2.7e-14 cm² passes what s-wave scattering allows at 300 K, so it only shows that the capture is very fast.", "direct_multiphonon_cross_section_at_300_K_cm²": {"HSE06": 2.7e-14, "HISS": 4.3e-14, "r²SCAN": 3.4e-14}, "its_range_among_the_hybrids_in_decades": 0.2, "in_HSE06": {"coupling_eV_per_u½Å": 0.0081, "coupling_taken_at": "N_O–Sr_Hf(0)", "Sommerfeld_factor_at_300_K": 10.0, "coefficient_at_300_K_cm³_per_s": 2.5e-07, "cross_section_cm²": {"150 K": 5.2e-14, "450 K": 1.9e-14}, "its_activation_energy_near_300_K_eV": -0.02}}, "hole_capture": {"reaction": "N_O–Sr_Hf(0) + h⁺ → N_O–Sr_Hf(+1)", "centre": "neutral", "energy_released_eV": {"HSE06": 2.02, "DD-r²SCAN": 2.24, "HISS": 2.49, "r²SCAN": 1.09}, "barrier_on_the_curves_eV": {"HSE06": 0.04, "DD-r²SCAN": 0.01, "HISS": 0.0}, "Marcus's_barrier_eV": {"HSE06": 0.06, "DD-r²SCAN": 0.05, "HISS": 0.04}, "absorbed_light_that_frees_the_carrier_eV": {"HSE06": 5.46, "DD-r²SCAN": 5.94, "HISS": 6.24, "r²SCAN": 4.48}, "direct_multiphonon_cross_section_at_300_K_cm²": {"HSE06": 1.8e-15, "DD-r²SCAN": 4.1e-15, "HISS": 4.1e-15, "r²SCAN": 1.3e-18}, "its_range_among_the_hybrids_in_decades": 0.4, "in_HSE06": {"coupling_eV_per_u½Å": 0.0049, "coupling_taken_at": "N_O–Sr_Hf(+1)", "Sommerfeld_factor_at_300_K": 1.0, "coefficient_at_300_K_cm³_per_s": 1.2e-08, "cross_section_cm²": {"150 K": 2.4e-15, "450 K": 1.5e-15}, "its_activation_energy_near_300_K_eV": -0.01}}, "agreement_between_methods": {"the_level_lies": {"in the gap's lower half": "HSE06, DD-r²SCAN, HISS and r²SCAN"}, "the_lower_barrier_on_the_curves_is": {"neither, within 0.05 eV or both too high": "HSE06 and HISS", "the electron's": "r²SCAN"}, "the_electron's_capture_is": {"inverted": "HSE06, DD-r²SCAN, HISS and r²SCAN"}, "the_hole's_capture_is": {"not inverted": "HSE06, DD-r²SCAN, HISS and r²SCAN"}, "range_of_λ_among_the_hybrids_as_percent_of_its_mean": 10}, "atoms_in_HSE06": {"orbital_that_takes_the_carrier": "By Löwdin's projections at x = 0.43 and one k-point, which can make like atoms differ, it has 51% on N1 (mostly p), 21% on O1 (mostly p) and 8% on O2 (mostly p), and 1% on the half of the atoms that is furthest from the defect.", "bonds_and_near_distances_that_change_most_Å_from_+1_to_0": ["O1–N1 1.446 → 2.687", "Hf3–N1 3.080 → 2.447", "Hf4–N1 3.074 → 3.637", "N1–Sr1 3.153 → 2.610", "O1–Hf4 2.356 → 2.134", "Hf2–O1 2.210 → 2.051"], "columns": "atom | place at x = 0, in Å from the defect's middle | move to x = 1, in Å | moments at x = 0 and 1, in μB | Bader charges likewise", "nearest_atoms": ["N1 | -0.20 -1.45 -0.83 | -0.04 0.74 0.04 | 0.00 0.64 | -0.23 -0.54", "Sr1 | 0.89 1.16 0.57 | 0.03 0.04 -0.01 | 0.00 0.03 | 1.60 1.59", "O1 | 0.00 -2.83 -1.24 | 0.34 -0.43 -0.17 | 0.00 0.01 | -0.95 -1.35", "O2 | -0.37 -0.72 -2.08 | 0.10 0.17 -0.07 | 0.00 0.19 | -0.98 -0.90", "Hf1 | -1.90 -1.42 0.98 | -0.03 0.08 -0.02 | 0.00 0.04 | 2.74 2.74", "Hf2 | 1.64 -1.59 -2.06 | -0.10 -0.12 0.07 | 0.00 0.01 | 2.72 2.74", "O3 | -2.72 -0.14 -0.58 | -0.18 -0.01 -0.03 | 0.00 0.01 | -1.43 -1.43", "O4 | -0.22 3.01 1.28 | 0.01 0.02 0.02 | 0.00 0.00 | -1.35 -1.35", "O5 | 1.85 -0.29 2.07 | 0.00 0.01 0.00 | 0.00 0.00 | -1.39 -1.39", "O6 | -0.92 -0.31 2.46 | -0.03 -0.01 0.05 | 0.00 0.00 | -1.40 -1.40", "O7 | 0.21 1.92 -1.60 | -0.04 0.10 0.04 | 0.00 0.01 | -1.35 -1.35", "Hf3 | -1.56 1.13 -1.81 | -0.01 -0.02 0.06 | 0.00 0.01 | 2.70 2.69", "O8 | 2.37 -0.26 -0.72 | 0.00 -0.05 -0.01 | 0.00 0.01 | -1.38 -1.37", "O9 | -0.21 -2.50 1.40 | 0.03 0.13 -0.12 | 0.00 0.01 | -1.34 -1.36", "Hf4 | 1.05 -3.87 0.60 | -0.02 0.02 -0.07 | 0.00 0.00 | 2.77 2.77"]}, "curves_in_HSE06": {"columns": "x | Q in u½Å | the cell's energy in eV above its own minimum, of N_O–Sr_Hf(+1) | of N_O–Sr_Hf(0). Brackets mark a point that the curve leaves out, as one charge's electrons are changing their state there or before it, and a dash one that wasn't obtained.", "points": ["-0.28 | -1.61 | 2.677 | (6.193)", "-0.23 | -1.29 | 1.456 | (4.933)", "-0.16 | -0.93 | 0.622 | 4.041", "-0.13 | -0.72 | 0.333 | 3.710", "0.00 | 0.00 | 0.000 | 3.156", "0.14 | 0.81 | 0.213 | 2.684", "0.29 | 1.61 | 0.617 | 1.870", "0.43 | 2.42 | 1.027 | 1.166", "0.57 | 3.23 | 1.382 | 0.659", "0.71 | 4.03 | 1.658 | 0.298", "0.86 | 4.84 | 1.846 | 0.075", "1.00 | 5.65 | 1.992 | 0.000", "1.19 | 6.75 | 2.307 | 0.143", "1.40 | 7.90 | 2.896 | 0.609", "1.60 | 9.03 | 3.761 | 1.417", "1.80 | 10.17 | (4.945) | 2.620"]}, "host_crystal": {"primitive_cell_Å": ["5.1136 0.0000 -0.0068", "0.0000 5.1816 0.0000", "-0.8647 0.0000 5.2237"], "supercell_matrix": [[-1, 2, -1], [1, 2, 1], [2, -1, -1]], "nearest_image_Å": 12.4, "means_over_directions_in_r²SCAN": {"optical_permittivity": 4.55, "static_permittivity": 17.6, "mean_longitudinal_optical_phonon_meV": 83}, "masses_of_one_band_and_valley_in_HSE06": {"electron": {"density_of_states": 1.6, "harmonic_mean": 1.3}, "hole": {"density_of_states": 3.1, "harmonic_mean": 2.7}}}, "notes_on_the_results": {"notes_with_values_in_HSE06_unless_they_name_another_method": ["In N_O–Sr_Hf(+1), N has left its site.", "N_O–Sr_Hf(+1) is never the lowest charge if another defect of the same atoms counts at 0 (a negative U), by at least 0.15 eV: +2 and 0 are equal at 1.93 eV from the valence band's edge.", "At the other charge's structure N_O–Sr_Hf(+1) has a lower electronic state than the one whose values are given: by 0.37 eV in HSE06 (net spin 0 μB), 0.85 eV in DD-r²SCAN (net spin 2 μB), 0.51 eV in HISS (net spin 0 μB) and 0.48 eV in r²SCAN (net spin 2 μB).", "This N_O–Sr_Hf(0) lies 0.24 eV above the lowest that was found at that charge, which is no longer the defect as it's named. The level between the two charges' lowest states is at 1.77 eV from the valence band's edge.", "In N_O–Sr_Hf(0), N has left its site.", "In HSE06 the carrier moves to other atoms on the way to the conduction band, and the curves follow it. Its first orbital might give a lower barrier.", "In HSE06, DD-r²SCAN, HISS and r²SCAN an atom moves by over 0.6 Å, so one straight vibration describes the change only roughly.", "In DD-r²SCAN the level stops moving along the line before it reaches the conduction band. An excited state, which an extended curve may follow, or other motions could still take it there, so this doesn't show that electrons are captured slowly.", "In DD-r²SCAN the carrier moves to other atoms on the way to the conduction band, and the curves follow it. Its first orbital might still reach the band.", "In HISS and r²SCAN the carrier changes its orbital on the defect between the minima. The curves keep to one orbital, so barriers beyond that change are less sure."]}, "run_times": ["HSE06 relaxation and search for lower electronic states in our DFT code, 4 runs (144 atoms): 37 to 172 s each on one H100.", "HSE06 in our DFT code: both charges' relaxations, the points of both curves, and the searches for lower electronic states (144 atoms): 343 s on one H100.", "HSE06 relaxation of the perfect supercell, and band edges in the primitive cell, in our DFT code (144 atoms): 19 s on one H200.", "HSE06 electron–phonon couplings with the band edges in our DFT code (144 atoms): 169 s on one H100.", "DD-r²SCAN in our DFT code: both charges' relaxations, the points of both curves, and the searches for lower electronic states (144 atoms): 459 s on one H100.", "DD-r²SCAN relaxation of the perfect supercell, and band edges in the primitive cell, in our DFT code (144 atoms): 17 s on one H200.", "HISS in our DFT code: both charges' relaxations, the points of both curves, and the searches for lower electronic states (144 atoms): 491 s on one H100.", "HISS relaxation of the perfect supercell, and band edges in the primitive cell, in our DFT code (144 atoms): 49 s on one H200.", "r²SCAN in our DFT code: both charges' relaxations, the points of both curves, and the searches for lower electronic states (144 atoms): 1,675 s on 32 vCPUs (Intel Xeon 6975P-C).", "r²SCAN relaxation of the perfect supercell, and band edges in the primitive cell, in our DFT code (144 atoms): 20 s on 32 vCPUs (AMD EPYC)."]}